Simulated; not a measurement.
{"formula": "CrCo2Ir", "space_group": "Cmcm", "property": "relaxed structure and formation energy", "method": {"name": "r²SCAN", "program": "dft", "known_error": "On magnetic metals in our tests, it missed measured formation enthalpies by 0.08 eV per atom and volumes by 2% on average. Its competing phases and elements may have used any of our builds. Put on one zero, their energies agreed within 0.13 meV per atom in nine of ten, but about one magnetic run in fifty ended in another state."}, "notes": ["A learned potential took the relaxation's first steps, and DFT finished it. No distortion of lower symmetry was looked for, except any that an order of spins or orbitals brings, so the crystal may be unstable against one.", "The values with spin–orbit coupling rest on a further run, with no atom moved and the spins started along c. All the others leave it out.", "The hull is built from a list of measured and predicted phases of these elements, in the same method. Most of those were relaxed by a learned potential and then loosely by DFT, which in a few left the potential's cell as it was.", "In our tests the cohesive energies of 22 transition metals missed by 0.4 eV per atom on average, and a compound carries its elements' errors in proportion.", "The states at the Fermi level are averaged over about 0.1 eV.", "The formation energy is relative to antiferromagnetic bcc Cr, ferromagnetic fcc Co (lower in r²SCAN than its usual form) and fcc Ir.", "Our list of phases has no other structure of this formula, so none was compared.", "r²SCAN puts the magnetic metals Cr, Fe and Co too low in energy beside many of their compounds, so one that has been made can seem unstable, most of all where that element is among its competing phases. In our tests, the formation energies of CoSb, Co₂P, Zr₂Co, HfCo₂, FeGe, FeSi and Cr₃Si lay about 0.1 to 0.2 eV per atom above measured ones, but those of Pt's alloys with Cr or Fe (CrPt₃, FePt, FePt₃ and Fe₃Pt) lay about as far below.", "r²SCAN can give a metal moments that are too large, or that the real one lacks, and can choose the wrong order."], "values": {"formation_energy_eV_per_atom": -0.046, "energy_above_hull_meV_per_atom": 79, "cohesive_energy_eV_per_atom": 5.06, "band_gap_eV": 0.0, "states_at_fermi_level_per_eV_per_atom": 0.58, "unenhanced_sommerfeld_coefficient_mJ_per_K2_per_mol_of_atoms": 1.37, "density_g_per_cm3": 12.37, "volume_Å3_per_atom": 12.15, "magnetic_order": "ferrimagnetic", "kind_of_order_is_decided_in_this_method": true, "net_moment_μB_per_formula_unit": 0.97, "formation_energy_with_spin_orbit_eV_per_atom": -0.046, "band_gap_with_spin_orbit_eV": 0.0, "states_at_fermi_level_with_spin_orbit_per_eV_per_atom": 0.57, "dimensions_of_bonding": 3, "is_polar": false, "nearest_neighbours_Å": {"Co–Co": 2.52, "Co–Ir": 2.55, "Cr–Co": 2.57}, "neighbours": {"Cr": "8 Co (2 at 2.57, 4 at 2.58 and 2 at 2.63 Å) and 4 Ir (2 at 2.57 and 2 at 2.58 Å) [anticuboctahedron]", "Co": "4 Co (2 at 2.52, 1 at 2.57 and 1 at 2.60 Å), 4 Ir (1 at 2.55, 2 at 2.58 and 1 at 2.65 Å) and 4 Cr (1 at 2.57, 2 at 2.58 and 1 at 2.63 Å) [anticuboctahedron]", "Ir": "8 Co (2 at 2.55, 4 at 2.58 and 2 at 2.65 Å) and 4 Cr (2 at 2.57 and 2 at 2.58 Å) [anticuboctahedron]"}, "shortest_distances_of_other_pairs_Å": {"Cr–Cr": 3.63, "Ir–Ir": 3.64}, "lowest_mixture_of_other_formulas": [{"formula": "CrIr", "space_group": "Pmma", "share_of_atoms": 0.5, "formation_energy_eV_per_atom": -0.249, "structure_is_by_analogy": true}, {"formula": "Co", "share_of_atoms": 0.5}], "energy_above_that_mixture_meV_per_atom": 79}, "structure": {"cell": {"a": 5.167, "b": 9.026, "c": 4.169}, "sites": [["Cr", "4c", 0, 0.1682, 0.25], ["Co", "8g", 0.2483, 0.9219, 0.25], ["Ir", "4c", 0, 0.665, 0.25]], "relaxed_in": "r²SCAN", "before_relaxation": {"source": "a calculated one from the Open Quantum Materials Database", "space_group": "Cmcm", "cell": {"a": 5.157, "b": 8.901, "c": 4.068}, "sites": [["Cr", "4c", 0, 0.1622, 0.25], ["Co", "8g", 0.2412, 0.9213, 0.25], ["Ir", "4c", 0, 0.6663, 0.25]]}}, "run_times": {"relaxation_and_ground_state": ["The learned potential PET-OMat, first guess at the structure, which DFT may not use (8 atoms): 16 s on 4 vCPUs (AMD EPYC).", "r²SCAN single point (8 atoms, 90 k-points, spin-polarised): 49 s on 4 vCPUs (AMD EPYC).", "r²SCAN single point, 2 runs (8 atoms, spin-polarised, light settings): 1.9 min (504 k-points) and 2.2 min (420 k-points) on 16 vCPUs.", "r²SCAN relaxation, 7 runs (spin-polarised): from 19 s (8 atoms, 360 k-points, 6 steps) to 2.1 min (32 atoms, 128 k-points, 11 steps) on 16 vCPUs (AMD EPYC), summing to 5.0 min.", "r²SCAN single point, 8 runs (8 atoms, light settings): from 10 s (504 k-points) to 33 s (504 k-points, spin-polarised) on 4 vCPUs (AMD EPYC), summing to 3.4 min.", "r²SCAN single point, 17 runs (spin-polarised): from 12 s (16 atoms, 252 k-points, light settings) to 65 s (32 atoms, 128 k-points, light settings) on 16 vCPUs, summing to 6.7 min.", "r²SCAN single point, with its SCF unconverged (8 atoms, 420 k-points, spin-polarised, light settings): 3.2 min on 4 vCPUs (AMD EPYC).", "r²SCAN single point with band energies (8 atoms, 864 k-points, bands at 347 k-points, spin-polarised): 30 s on 16 vCPUs (AMD EPYC).", "r²SCAN single point with density of states (8 atoms, 216 k-points, 1,728-point k-mesh for the density of states, spin-polarised): 16 s on 16 vCPUs (AMD EPYC).", "r²SCAN+SOC single point with density of states (8 atoms, 216 k-points, 1,728-point k-mesh for the density of states): 36 s on 16 vCPUs (AMD EPYC).", "Together these used 5.1 vCPU-hours."]}}